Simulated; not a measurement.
{"material": "amorphous AlSmO₃ on Si", "family": "amorphous insulators on silicon, germanium and other cubic channels", "design": {"channel": "Si", "host": "Al", "guest": "Sm", "share": 0.5, "nitrogen": 0}, "what": "one periodic stack of amorphous AlSmO₃ and Si(001), with two interfaces", "formula": "Al24Sm24O88Si88", "method": "A stack is periodic, with two abrupt interfaces on Si(001), and has no native oxide, interlayer, hydrogen or fixed charge. The insulator has just enough extra anions to take the electrons of the faces' cut bonds. The insulator was melted and quenched between the faces by the learned potential PET-MAD, with every mass set to 25 u, under restraints that keep the channel whole, its back bonds free of anions, the anions apart and the film unpolarised. Then r²SCAN relaxed it for up to about eight steps at one k-point, with the channel's inner planes held, and lined up the two sides by the potentials at their atoms. The insulator's edges are medians over 6 cells of the glass alone, which PET-MAD quenched and r²SCAN relaxed. They are from PBE0 with 1/ε∞ of exact exchange, in one snapshot of PET-MAD's zero-point and 300 K vibrations. The channel's edges are HSE06's at r²SCAN's lattice, with the valence edge raised as spin–orbit coupling raises r²SCAN's. The code is our DFT code, but for the channel's lattice and spin–orbit shift and the glass's ε∞, which are VASP's.", "check_against_measurements": {"summary": "This method failed its check, against internal photoemission from one group on 12 channels and photoemission from seven groups on silicon. Between channels, a change in the insulator's conduction edge over the channel's valence edge was 0.68 eV off (root mean square), where 0.5 was allowed and predicting no change gives 0.70. A change of insulator was 0.69 eV off for electrons, against 0.64, and 0.87 for holes, against 0.92. Without silica, both were about twice as far off as predicting no change. Against internal photoemission, the conduction edges of insulators other than silica lay 0.5 eV too low on silicon, on average, and 0.5 eV too high on germanium. Barriers for holes were 0.7 eV too high on average, and Al₂O₃'s and HfO₂'s on silicon 0.9 to 2.3 eV too high. Nine of the alloy channels weren't compared, SiGe among them. The channel's gap, which the barrier for electrons subtracts, is unchecked, as are the density, the permittivity and the bonds.", "properties": {}}, "known_limit": "Where our DFT code holds a lanthanide's 4f shell in the core, it uses pslibrary's PAW files with an added f projector. That projector was set by agreement with VASP, so a repeat in VASP isn't wholly independent.", "caveats": ["The potential feels no long-range field, and it sets where the ions near the interface end up, and so the interface's dipole. Melting eight pairs again in r²SCAN moved their mean barriers by up to 0.7 eV, and the standard errors leave that out.", "A stack has a gap if r²SCAN gives it over 0.3 eV at its one k-point. The others are averaged in, and the mean is unsound if they are the majority.", "The learned potential treated Sm as Y. DFT has Sm with its 4f shell in the core, so the edges leave out any 4f levels.", "By our own rule, a cell is partly crystallised if its cations' strongest Bragg peak is over half a perfect crystal's. Glassy ones have 0.15 to 0.4 of it, and some lie between.", "The hybrid's gaps of these glasses can miss those of real films by about 2 eV either way. Silica's is 9.9 eV against a measured 8.9 (Afanas'ev and Stesmans, 2000)."], "against_photoemission": "This very pair wasn't compared. In the check's Al₂O₃ on Si, the insulator's conduction edge over the channel's valence edge is 1.37 eV below the median of 4 series of measurements (whose values span 0.6 eV), and the barrier for holes is 1.87 eV above the median of 6 series of measurements (whose values span 1.0 eV). In the check's Al₂Hf₂O₇ on Si, the insulator's conduction edge over the channel's valence edge is 0.76 eV below one group's measured value, and the barrier for holes is 1.77 eV above one group's measured value. In the check's AlLaO₃ on Si, the insulator's conduction edge over the channel's valence edge is within 0.1 eV of one group's measured value, and the barrier for holes is 0.36 eV above what follows from that group's gap of the insulator. This design may miss by another amount.", "this_stack": {"electron_barrier_ev": 2.091, "hole_barrier_ev": 3.02, "r2scan_gap_at_one_k_point_ev": 1.194}, "mean_of_all_stacks": {"electron_barrier_ev": 2.06, "hole_barrier_ev": 3.05, "percent_with_a_gap": 90.0}, "partly_crystallised": false, "strongest_bragg_peak_of_the_cations": 0.276, "mean_atom_of_the_channel_faces": {"bonds_to_insulator_anions": 2.0, "bonds_to_insulator_cations": 0.0, "bonds_along_the_face": 0.0, "share_with_under_four_bonds": 0.0}, "largest_force_left_ev_angstrom": 0.081, "quench_ps": 13.8, "structure_from_learned_potential": {"lattice_angstrom": [[10.88, 0.0, 0.0], [0.0, 10.88, 0.0], [0.0, 0.0, 31.004]], "sites_fractional": [["Si", 0.0011, 0.997, 0.4244], ["Si", 0.2084, 0.213, 0.4355], ["Si", 0.0237, 0.5162, 0.4466], ["Si", 0.2231, 0.7354, 0.4436], ["Si", 0.5232, 0.026, 0.4358], ["Si", 0.7264, 0.2372, 0.4342], ["Si", 0.4971, 0.5205, 0.4446], ["Si", 0.7087, 0.7314, 0.4413], ["Si", 0.1174, 0.3747, 0.3965], ["Si", 0.3708, 0.125, 0.3948], ["Si", 0.132, 0.8663, 0.3908], ["Si", 0.3654, 0.6277, 0.398], ["Si", 0.6093, 0.381, 0.3972], ["Si", 0.8645, 0.1269, 0.3895], ["Si", 0.6201, 0.8745, 0.3936], ["Si", 0.8699, 0.6231, 0.4033], ["Si", 0.9973, 0.2523, 0.3499], ["Si", 0.2528, 0.9975, 0.3497], ["Si", 0.9939, 0.7427, 0.3526], ["Si", 0.2481, 0.4986, 0.3525], ["Si", 0.4958, 0.2522, 0.3513], ["Si", 0.7447, 0.9953, 0.3489], ["Si", 0.4924, 0.7477, 0.3516], ["Si", 0.7487, 0.4995, 0.3544], ["Si", 0.125, 0.125, 0.307], ["Si", 0.375, 0.375, 0.307], ["Si", 0.125, 0.625, 0.307], ["Si", 0.375, 0.875, 0.307], ["Si", 0.625, 0.125, 0.307], ["Si", 0.875, 0.375, 0.307], ["Si", 0.625, 0.625, 0.307], ["Si", 0.875, 0.875, 0.307], ["Si", 0.0, 0.0, 0.2632], ["Si", 0.25, 0.25, 0.2632], ["Si", 0.0, 0.5, 0.2632], ["Si", 0.25, 0.75, 0.2632], ["Si", 0.5, 0.0, 0.2632], ["Si", 0.75, 0.25, 0.2632], ["Si", 0.5, 0.5, 0.2632], ["Si", 0.75, 0.75, 0.2632], ["Si", 0.125, 0.375, 0.2193], ["Si", 0.375, 0.125, 0.2193], ["Si", 0.125, 0.875, 0.2193], ["Si", 0.375, 0.625, 0.2193], ["Si", 0.625, 0.375, 0.2193], ["Si", 0.875, 0.125, 0.2193], ["Si", 0.625, 0.875, 0.2193], ["Si", 0.875, 0.625, 0.2193], ["Si", 0.0, 0.25, 0.1755], ["Si", 0.25, 0.0, 0.1755], ["Si", 0.0, 0.75, 0.1755], ["Si", 0.25, 0.5, 0.1755], ["Si", 0.5, 0.25, 0.1755], ["Si", 0.75, 0.0, 0.1755], ["Si", 0.5, 0.75, 0.1755], ["Si", 0.75, 0.5, 0.1755], ["Si", 0.125, 0.125, 0.1316], ["Si", 0.375, 0.375, 0.1316], ["Si", 0.125, 0.625, 0.1316], ["Si", 0.375, 0.875, 0.1316], ["Si", 0.625, 0.125, 0.1316], ["Si", 0.875, 0.375, 0.1316], ["Si", 0.625, 0.625, 0.1316], ["Si", 0.875, 0.875, 0.1316], ["Si", 0.0018, 0.0002, 0.0869], ["Si", 0.2534, 0.2479, 0.0852], ["Si", 0.9979, 0.5029, 0.0868], ["Si", 0.2496, 0.7526, 0.0882], ["Si", 0.4998, 0.0017, 0.0861], ["Si", 0.7455, 0.257, 0.0889], ["Si", 0.5044, 0.4983, 0.0852], ["Si", 0.7509, 0.7499, 0.0845], ["Si", 0.1244, 0.3766, 0.0437], ["Si", 0.3812, 0.1262, 0.0381], ["Si", 0.1373, 0.8854, 0.0421], ["Si", 0.3755, 0.6285, 0.0447], ["Si", 0.6393, 0.3817, 0.0386], ["Si", 0.8671, 0.1284, 0.048], ["Si", 0.6264, 0.8798, 0.041], ["Si", 0.8785, 0.6263, 0.0384], ["Si", 0.9773, 0.2613, 0.0052], ["Si", 0.2804, 0.9821, 0.9903], ["Si", 0.0303, 0.7416, 0.0013], ["Si", 0.2327, 0.5225, 0.0011], ["Si", 0.5328, 0.2353, 0.9977], ["Si", 0.737, 0.0289, 0.999], ["Si", 0.4827, 0.7667, 0.0003], ["Si", 0.7881, 0.4811, 0.9878], ["Sm", 0.0836, 0.3212, 0.9158], ["Al", 0.102, 0.6414, 0.7126], ["O", 0.0069, 0.4706, 0.7864], ["O", 0.3398, 0.9287, 0.5562], ["O", 0.0632, 0.8855, 0.5539], ["O", 0.6271, 0.1302, 0.4532], ["Al", 0.5454, 0.661, 0.6293], ["Sm", 0.3252, 0.9912, 0.7879], ["O", 0.4186, 0.6697, 0.665], ["O", 0.6053, 0.8476, 0.8914], ["O", 0.2999, 0.9721, 0.7178], ["O", 0.912, 0.3067, 0.7063], ["O", 0.6488, 0.9806, 0.5508], ["O", 0.6085, 0.6216, 0.4488], ["Al", 0.8254, 0.8221, 0.8427], ["O", 0.1349, 0.6335, 0.9865], ["Al", 0.2117, 0.8218, 0.5444], ["Sm", 0.0034, 0.9914, 0.9219], ["O", 0.7597, 0.5264, 0.9377], ["O", 0.4783, 0.4776, 0.7327], ["O", 0.2676, 0.4792, 0.9513], ["Al", 0.4442, 0.8747, 0.8851], ["Sm", 0.9033, 0.2437, 0.6368], ["O", 0.1448, 0.9098, 0.7947], ["O", 0.3835, 0.8723, 0.9822], ["O", 0.1591, 0.373, 0.7214], ["O", 0.068, 0.0329, 0.7009], ["O", 0.4867, 0.3092, 0.9561], ["O", 0.3837, 0.2716, 0.6806], ["O", 0.0193, 0.7701, 0.6373], ["O", 0.0931, 0.805, 0.7198], ["O", 0.8921, 0.369, 0.9802], ["O", 0.4583, 0.4817, 0.887], ["O", 0.7834, 0.4508, 0.847], ["Al", 0.7103, 0.318, 0.8262], ["O", 0.7145, 0.6015, 0.7337], ["Al", 0.6226, 0.4999, 0.705], ["O", 0.7151, 0.2061, 0.6034], ["O", 0.0094, 0.2914, 0.5641], ["O", 0.2278, 0.0265, 0.9422], ["Sm", 0.3716, 0.529, 0.5583], ["O", 0.6377, 0.1343, 0.7474], ["Al", 0.1052, 0.6486, 0.6138], ["O", 0.1221, 0.6266, 0.4538], ["Sm", 0.4958, 0.2698, 0.743], ["O", 0.6576, 0.5624, 0.652], ["O", 0.22, 0.6802, 0.5727], ["Sm", 0.7066, 0.9536, 0.7442], ["Al", 0.9788, 0.8888, 0.6034], ["O", 0.9354, 0.9096, 0.4583], ["O", 0.5517, 0.6487, 0.8242], ["O", 0.1057, 0.2521, 0.6425], ["O", 0.0721, 0.2201, 0.7823], ["O", 0.2061, 0.4083, 0.565], ["Sm", 0.3228, 0.4872, 0.6858], ["O", 0.2603, 0.1171, 0.8428], ["O", 0.0099, 0.4498, 0.4948], ["Al", 0.0163, 0.3466, 0.7486], ["Al", 0.0152, 0.8875, 0.7618], ["Al", 0.1566, 0.5252, 0.7968], ["O", 0.7054, 0.7963, 0.4888], ["O", 0.8076, 0.9977, 0.9538], ["Al", 0.9155, 0.0108, 0.6865], ["O", 0.4318, 0.4462, 0.6174], ["O", 0.7295, 0.1834, 0.8568], ["Sm", 0.3623, 0.1302, 0.5212], ["Sm", 0.2073, 0.1933, 0.7028], ["O", 0.828, 0.8455, 0.5889], ["Al", 0.3328, 0.0087, 0.6071], ["Al", 0.1623, 0.2696, 0.5917], ["Sm", 0.6866, 0.1758, 0.5348], ["O", 0.4993, 0.2346, 0.5504], ["O", 0.1643, 0.6436, 0.8361], ["Al", 0.384, 0.3887, 0.9244], ["O", 0.0216, 0.1702, 0.8788], ["Sm", 0.6674, 0.0398, 0.9013], ["O", 0.4404, 0.8806, 0.8274], ["Al", 0.2185, 0.2409, 0.8076], ["Sm", 0.4396, 0.492, 0.8166], ["Sm", 0.5149, 0.2656, 0.6249], ["Sm", 0.5914, 0.6419, 0.9], ["Al", 0.7655, 0.2397, 0.726], ["O", 0.5098, 0.6796, 0.5733], ["O", 0.2301, 0.2443, 0.4861], ["O", 0.9459, 0.6126, 0.7182], ["O", 0.4383, 0.4921, 0.4906], ["Sm", 0.8218, 0.6862, 0.6704], ["O", 0.6291, 0.1258, 0.9779], ["O", 0.2481, 0.9109, 0.6397], ["O", 0.2682, 0.1478, 0.5848], ["O", 0.5254, 0.8535, 0.7475], ["Sm", 0.8431, 0.5873, 0.785], ["O", 0.8719, 0.0944, 0.5247], ["Al", 0.3063, 0.1126, 0.8981], ["O", 0.2168, 0.5956, 0.7497], ["O", 0.4614, 0.9829, 0.481], ["Sm", 0.4426, 0.858, 0.6826], ["O", 0.6558, 0.3388, 0.6983], ["O", 0.7926, 0.116, 0.6857], ["O", 0.7901, 0.2889, 0.4783], ["O", 0.2472, 0.4002, 0.8168], ["O", 0.9528, 0.777, 0.8025], ["O", 0.3225, 0.1888, 0.7665], ["O", 0.9959, 0.5551, 0.5878], ["O", 0.0974, 0.8477, 0.8809], ["Sm", 0.7032, 0.9784, 0.6216], ["O", 0.0916, 0.1109, 0.4457], ["Sm", 0.9116, 0.1329, 0.8226], ["Al", 0.172, 0.915, 0.6891], ["O", 0.4485, 0.0354, 0.8986], ["Sm", 0.8543, 0.9005, 0.5215], ["O", 0.8135, 0.6781, 0.8669], ["O", 0.3557, 0.7494, 0.9003], ["O", 0.2812, 0.2706, 0.9084], ["O", 0.2633, 0.7891, 0.4903], ["O", 0.5494, 0.6831, 0.9653], ["Al", 0.5536, 0.7926, 0.8009], ["Al", 0.0515, 0.4516, 0.5518], ["Al", 0.1032, 0.7907, 0.83], ["O", 0.8567, 0.9633, 0.8666], ["O", 0.4783, 0.0364, 0.6311], ["O", 0.0359, 0.1836, 0.9658], ["O", 0.9005, 0.0, 0.7624], ["O", 0.8223, 0.8781, 0.6903], ["O", 0.7107, 0.8381, 0.8029], ["O", 0.9364, 0.031, 0.6284], ["O", 0.5613, 0.3437, 0.8067], ["Al", 0.8573, 0.5339, 0.8895], ["O", 0.6127, 0.8096, 0.6447], ["O", 0.0085, 0.8017, 0.9547], ["Sm", 0.5296, 0.8372, 0.5297], ["Sm", 0.1711, 0.6799, 0.9114], ["Sm", 0.9807, 0.2281, 0.4969], ["O", 0.1636, 0.593, 0.6625], ["O", 0.0123, 0.5064, 0.9006], ["O", 0.8108, 0.2824, 0.781]]}, "structure_after_r2scan": {"lattice_angstrom": [[10.88, 0.0, 0.0], [0.0, 10.88, 0.0], [0.0, 0.0, 31.004]], "sites_fractional": [["Si", 0.0123, 0.9946, 0.4253], ["Si", 0.211, 0.2182, 0.4355], ["Si", 0.0241, 0.5189, 0.4486], ["Si", 0.2289, 0.7315, 0.4437], ["Si", 0.5255, 0.0237, 0.4339], ["Si", 0.7302, 0.2345, 0.4328], ["Si", 0.5028, 0.5132, 0.4418], ["Si", 0.7102, 0.7253, 0.4393], ["Si", 0.1154, 0.3761, 0.3971], ["Si", 0.3733, 0.1272, 0.3948], ["Si", 0.1382, 0.8635, 0.3906], ["Si", 0.3682, 0.6237, 0.3978], ["Si", 0.6169, 0.3793, 0.3955], ["Si", 0.8705, 0.1223, 0.3908], ["Si", 0.6224, 0.8715, 0.3927], ["Si", 0.8727, 0.6212, 0.4031], ["Si", 0.9971, 0.2516, 0.3501], ["Si", 0.2544, 0.9987, 0.3495], ["Si", 0.9957, 0.7431, 0.3525], ["Si", 0.2473, 0.4987, 0.3523], ["Si", 0.4979, 0.2528, 0.3506], ["Si", 0.7467, 0.9957, 0.349], ["Si", 0.4923, 0.7465, 0.3511], ["Si", 0.7519, 0.5004, 0.3532], ["Si", 0.125, 0.125, 0.307], ["Si", 0.375, 0.375, 0.307], ["Si", 0.125, 0.625, 0.307], ["Si", 0.375, 0.875, 0.307], ["Si", 0.625, 0.125, 0.307], ["Si", 0.875, 0.375, 0.307], ["Si", 0.625, 0.625, 0.307], ["Si", 0.875, 0.875, 0.307], ["Si", 0.0, 0.0, 0.2632], ["Si", 0.25, 0.25, 0.2632], ["Si", 0.0, 0.5, 0.2632], ["Si", 0.25, 0.75, 0.2632], ["Si", 0.5, 0.0, 0.2632], ["Si", 0.75, 0.25, 0.2632], ["Si", 0.5, 0.5, 0.2632], ["Si", 0.75, 0.75, 0.2632], ["Si", 0.125, 0.375, 0.2193], ["Si", 0.375, 0.125, 0.2193], ["Si", 0.125, 0.875, 0.2193], ["Si", 0.375, 0.625, 0.2193], ["Si", 0.625, 0.375, 0.2193], ["Si", 0.875, 0.125, 0.2193], ["Si", 0.625, 0.875, 0.2193], ["Si", 0.875, 0.625, 0.2193], ["Si", 0.0, 0.25, 0.1755], ["Si", 0.25, 0.0, 0.1755], ["Si", 0.0, 0.75, 0.1755], ["Si", 0.25, 0.5, 0.1755], ["Si", 0.5, 0.25, 0.1755], ["Si", 0.75, 0.0, 0.1755], ["Si", 0.5, 0.75, 0.1755], ["Si", 0.75, 0.5, 0.1755], ["Si", 0.125, 0.125, 0.1316], ["Si", 0.375, 0.375, 0.1316], ["Si", 0.125, 0.625, 0.1316], ["Si", 0.375, 0.875, 0.1316], ["Si", 0.625, 0.125, 0.1316], ["Si", 0.875, 0.375, 0.1316], ["Si", 0.625, 0.625, 0.1316], ["Si", 0.875, 0.875, 0.1316], ["Si", 0.0037, 0.998, 0.088], ["Si", 0.2543, 0.2458, 0.0864], ["Si", 0.9988, 0.5009, 0.0876], ["Si", 0.2499, 0.7509, 0.089], ["Si", 0.4999, 0.0015, 0.0871], ["Si", 0.7461, 0.2563, 0.0899], ["Si", 0.5052, 0.4972, 0.0866], ["Si", 0.7515, 0.7487, 0.086], ["Si", 0.1248, 0.3717, 0.0455], ["Si", 0.3801, 0.125, 0.0391], ["Si", 0.1362, 0.8821, 0.043], ["Si", 0.3755, 0.6243, 0.0467], ["Si", 0.6386, 0.3814, 0.0404], ["Si", 0.8693, 0.126, 0.0505], ["Si", 0.6267, 0.8776, 0.0437], ["Si", 0.8771, 0.624, 0.0403], ["Si", 0.9779, 0.2575, 0.0072], ["Si", 0.2821, 0.9758, 0.9933], ["Si", 0.031, 0.734, 0.0038], ["Si", 0.2343, 0.5155, 0.0041], ["Si", 0.5339, 0.2342, 0.0002], ["Si", 0.7375, 0.0259, 0.0032], ["Si", 0.4847, 0.7621, 0.0038], ["Si", 0.7883, 0.4773, 0.9915], ["Sm", 0.086, 0.3177, 0.9154], ["Al", 0.0994, 0.6154, 0.7176], ["O", 0.002, 0.4564, 0.7884], ["O", 0.3459, 0.9241, 0.5557], ["O", 0.0762, 0.8845, 0.5561], ["O", 0.6295, 0.128, 0.451], ["Al", 0.5427, 0.6462, 0.6287], ["Sm", 0.3225, 0.9704, 0.7886], ["O", 0.4141, 0.6568, 0.6633], ["O", 0.6061, 0.8393, 0.8947], ["O", 0.2818, 0.9433, 0.7184], ["O", 0.9161, 0.2801, 0.7097], ["O", 0.6604, 0.96, 0.5496], ["O", 0.6022, 0.6249, 0.4515], ["Al", 0.8205, 0.8143, 0.8438], ["O", 0.1355, 0.6256, 0.9911], ["Al", 0.221, 0.8163, 0.5451], ["Sm", 0.0023, 0.9851, 0.9242], ["O", 0.7608, 0.5209, 0.9416], ["O", 0.4793, 0.4667, 0.7325], ["O", 0.2713, 0.4701, 0.9551], ["Al", 0.4454, 0.8645, 0.8902], ["Sm", 0.899, 0.2414, 0.6372], ["O", 0.1308, 0.908, 0.797], ["O", 0.3859, 0.8674, 0.9854], ["O", 0.1579, 0.3562, 0.7218], ["O", 0.0592, 0.9952, 0.7057], ["O", 0.4945, 0.3078, 0.9577], ["O", 0.3834, 0.2497, 0.6821], ["O", 0.059, 0.7885, 0.6419], ["O", 0.0945, 0.7761, 0.7248], ["O", 0.8908, 0.3654, 0.9841], ["O", 0.4471, 0.4735, 0.8873], ["O", 0.777, 0.4455, 0.852], ["Al", 0.7048, 0.3165, 0.8288], ["O", 0.7064, 0.6023, 0.7305], ["Al", 0.6212, 0.4899, 0.7041], ["O", 0.7169, 0.1931, 0.6021], ["O", 0.0025, 0.2969, 0.5662], ["O", 0.2279, 0.0175, 0.9455], ["Sm", 0.3754, 0.5119, 0.5551], ["O", 0.6453, 0.124, 0.7525], ["Al", 0.1169, 0.6495, 0.6165], ["O", 0.1252, 0.627, 0.4561], ["Sm", 0.4951, 0.2561, 0.7464], ["O", 0.6526, 0.5416, 0.6497], ["O", 0.2261, 0.6762, 0.5742], ["Sm", 0.6974, 0.9331, 0.742], ["Al", 0.9947, 0.8929, 0.6057], ["O", 0.9571, 0.9047, 0.4605], ["O", 0.5563, 0.6378, 0.8243], ["O", 0.1071, 0.244, 0.6429], ["O", 0.0699, 0.2064, 0.7831], ["O", 0.1972, 0.4102, 0.5685], ["Sm", 0.319, 0.4648, 0.6845], ["O", 0.2582, 0.1042, 0.8466], ["O", 0.0043, 0.4607, 0.498], ["Al", 0.0184, 0.3344, 0.7501], ["Al", 0.0173, 0.8853, 0.7578], ["Al", 0.1474, 0.5103, 0.802], ["O", 0.72, 0.7869, 0.4869], ["O", 0.807, 0.9897, 0.9587], ["Al", 0.9078, 0.0038, 0.6894], ["O", 0.428, 0.4337, 0.6175], ["O", 0.7256, 0.181, 0.858], ["Sm", 0.3581, 0.1266, 0.5175], ["Sm", 0.2021, 0.1651, 0.7034], ["O", 0.8497, 0.8282, 0.5944], ["Al", 0.3361, 0.0077, 0.6054], ["Al", 0.1587, 0.2662, 0.5919], ["Sm", 0.6864, 0.1634, 0.5321], ["O", 0.4961, 0.2299, 0.5505], ["O", 0.1583, 0.6382, 0.8368], ["Al", 0.3845, 0.3799, 0.9264], ["O", 0.0191, 0.1625, 0.879], ["Sm", 0.6659, 0.0361, 0.9044], ["O", 0.4349, 0.8643, 0.8335], ["Al", 0.2124, 0.2242, 0.811], ["Sm", 0.425, 0.4916, 0.8145], ["Sm", 0.5215, 0.2543, 0.6262], ["Sm", 0.5875, 0.6296, 0.9029], ["Al", 0.7646, 0.2284, 0.7281], ["O", 0.5134, 0.6649, 0.5726], ["O", 0.224, 0.2564, 0.4864], ["O", 0.9421, 0.5853, 0.7177], ["O", 0.4459, 0.4703, 0.4868], ["Sm", 0.8231, 0.6702, 0.6658], ["O", 0.6308, 0.1235, 0.9829], ["O", 0.2524, 0.9186, 0.6398], ["O", 0.2643, 0.1441, 0.5834], ["O", 0.5056, 0.8459, 0.7525], ["Sm", 0.8312, 0.5752, 0.786], ["O", 0.882, 0.0891, 0.5268], ["Al", 0.306, 0.1018, 0.9009], ["O", 0.2168, 0.5704, 0.7547], ["O", 0.4689, 0.9791, 0.4797], ["Sm", 0.4352, 0.8484, 0.6819], ["O", 0.6601, 0.3289, 0.6988], ["O", 0.7804, 0.1037, 0.6858], ["O", 0.7885, 0.2866, 0.4778], ["O", 0.2298, 0.3831, 0.8242], ["O", 0.9432, 0.7699, 0.8032], ["O", 0.3169, 0.1751, 0.7695], ["O", 0.995, 0.5651, 0.5925], ["O", 0.0976, 0.8414, 0.8815], ["Sm", 0.7075, 0.9662, 0.6222], ["O", 0.105, 0.1061, 0.4462], ["Sm", 0.9037, 0.1218, 0.8221], ["Al", 0.1565, 0.8772, 0.6841], ["O", 0.4465, 0.0245, 0.9036], ["Sm", 0.8668, 0.888, 0.5234], ["O", 0.811, 0.6732, 0.8697], ["O", 0.3667, 0.7342, 0.9062], ["O", 0.2864, 0.258, 0.9129], ["O", 0.2744, 0.7808, 0.4911], ["O", 0.5564, 0.6756, 0.9713], ["Al", 0.5479, 0.7852, 0.8048], ["Al", 0.0442, 0.4575, 0.5554], ["Al", 0.0909, 0.7841, 0.8303], ["O", 0.8515, 0.9545, 0.8685], ["O", 0.4827, 0.028, 0.6296], ["O", 0.0342, 0.1799, 0.9676], ["O", 0.892, 0.9893, 0.76], ["O", 0.8255, 0.8648, 0.6882], ["O", 0.7029, 0.8336, 0.8055], ["O", 0.9406, 0.0291, 0.6313], ["O", 0.5551, 0.3409, 0.8103], ["Al", 0.8549, 0.5311, 0.8925], ["O", 0.6173, 0.7898, 0.6459], ["O", 0.0093, 0.7891, 0.9565], ["Sm", 0.5331, 0.8187, 0.5246], ["Sm", 0.1709, 0.6718, 0.9134], ["Sm", 0.9842, 0.2313, 0.4959], ["O", 0.1581, 0.583, 0.6653], ["O", 0.0102, 0.5071, 0.9028], ["O", 0.8013, 0.2899, 0.782]]}, "definitions": "The barrier for holes is the channel's valence edge less the insulator's, and that for electrons is the insulator's conduction edge less the channel's. By our own rule, the glass's valence edge passes over one filled level for every 20 anions, which in oxides usually puts it 0.2 to 0.7 eV under the highest, and with nitrogen can put it further. Its conduction edge passes over up to as many empty levels that are spread over fewer than ten atoms.", "run_times": ["r²SCAN and HSE06 on the channel's crystal in our DFT code (8 atoms): 26 s on 16 vCPUs (Intel Xeon).", "melt, quench and vibrations of the glass with PET-MAD, 6 runs (105 atoms): 2,243 to 2,611 s each on 4 vCPUs (AMD EPYC).", "r²SCAN relaxation of the glass in our DFT code, 6 runs (105 atoms): 200 to 678 s each on 16 vCPUs (AMD EPYC, Intel Xeon).", "levels of the glass in our DFT code, once with HSE06 and twice with dielectric-dependent PBE0, 6 runs (105 atoms): 163 to 250 s each on 16 vCPUs (AMD EPYC).", "melt and quench of the insulator on the channel with PET-MAD, 10 runs (224 atoms): 530 to 1,203 s each on 16 vCPUs (AMD EPYC, Intel Xeon).", "r²SCAN relaxation of the stack in our DFT code, 10 runs (224 atoms): 123 to 314 s each on 16 vCPUs (AMD EPYC, Intel Xeon)."]}